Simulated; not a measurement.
{"formula": "InGa3", "space_group": "Cmcm", "property": "Bader charges", "method": {"name": "r²SCAN, with Bader's analysis of the density", "program": "our DFT code", "known_error": "In our tests on over 100 crystals, our DFT code's and VASP's mean charges of an element differed by 0.01 e in the median, and by about 0.3 e at most, in perchlorates, where our DFT code's match a calculation with all the electrons."}, "notes": ["A Bader charge is not an oxidation state: in a salt it's usually smaller, and in an alloy it also counts how the atoms share the space.", "Our own script averages the atoms' charges, and gives any maximum of the density on a bond between two like atoms of a non-metal or metalloid to those atoms.", "Electrons between the atoms, as in an electride, count as an atom's unless the density has a maximum there."], "values": {"mean_charges_e": {"In": 0.3, "Ga": -0.1}, "mean_basin_volumes_Å3": {"In": 23.2, "Ga": 19.4}}, "structure": {"cell": {"a": 4.443, "b": 11.144, "c": 6.585}, "sites": [["In", "4c", 0, 0.0592, 0.25], ["Ga", "4c", 0, 0.7799, 0.25], ["Ga", "8f", 0, 0.3803, 0.0463]], "relaxed_in": "r²SCAN", "starting_structure": "a calculated one from the Alexandria database"}, "ground_state": {"method": "r²SCAN", "program": "our DFT code", "energy_above_hull_meV_per_atom": 75, "magnetic_order": "none"}, "run_times": {"this_property": ["Our DFT code, r²SCAN single point with Bader charges (8 atoms, 600 k-points): 33 s on 4 vCPUs (AMD EPYC)."]}}